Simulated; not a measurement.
{"formula": "Mn3Pd4Zn", "space_group": "I4/mmm", "property": "altermagnetism and spin splitting", "method": {"name": "r²SCAN", "program": "dft", "known_error": "Its classing of a given order agreed with a second analysis for all 137 antiferromagnets in our tests, so it is as sure as the calculated order and structure."}, "notes": ["The remaining notes are on the crystal's structure and ground state.", "r²SCAN can give a metal moments that are too large, or that the real one lacks, and can choose the wrong order.", "r²SCAN's large moments on Mn made several metals' volumes over 5% too large in our tests."], "values": {"is_altermagnet": false, "largest_spin_moment_within_a_sphere_μB": 4.14}, "structure": {"cell": {"a": 4.056, "c": 14.152}, "sites": [["Mn", "2a", 0, 0, 0], ["Mn", "4e", 0, 0, 0.2507], ["Pd", "8g", 0, 0.5, 0.123], ["Zn", "2b", 0, 0, 0.5]], "relaxed_in": "r²SCAN", "starting_structure": "a calculated one from the Alexandria database"}, "ground_state": {"method": "r²SCAN", "program": "dft", "energy_above_hull_meV_per_atom": 5, "magnetic_order": "antiferromagnetic"}, "notes_on_the_results": {"notes": ["In the calculated order, spins are opposed in all of the Mn2–Mn2 pairs at 2.87 Å and in none of the Mn1–Mn2 pairs at 3.55 Å. An element's sites are numbered as they come in the structure. The real crystal's pattern can be another.", "It isn't an altermagnet, since a translation takes one spin's atoms to the other's, which makes the two spins' bands the same at every k-point. None of the orders that were searched is one."]}}